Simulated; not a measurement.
{"series": "The ions of MH(CO)3, in the gas", "what_changes": "the central atom, M", "about": "These values are gathered from the members' own records, and the series may have further members that aren't given here. A pair of members is compared in the methods that have both. The methods disagree on it if two put it in opposite orders, each by more than any stated margin, and it's otherwise too close to tell if one is within that margin. Signs are counted likewise. A percentage is null where the mean size is within the margin. Agreement between methods doesn't show that they're right.", "quantities": [{"quantity": "the vertical ionisation energy, in eV", "methods_and_checks": ["Single points in PySCF, in a triple-zeta basis with diffuse functions (quadruple zeta for CCSD(T)), on ωB97X-D3(BJ) structures, with a shared spin–orbit shift and, unless the value is vertical, zero-point energy. A member may never have been made. The check that follows covers only the members that are marked as within it. On 24 measured vertical ionisation energies of transition metals' compounds (d⁰ and d¹⁰ halides and oxides, metallocenes and two carbonyls), ωB97M-V is off by a mean of 0.22 eV (2.3%), which passes the limit of 5% that was set beforehand, as do its trends."], "members": [{"member": "MoH(CO)3", "ωB97M-V": 8.07, "PBE0-D3(BJ)": 8.27, "r²SCAN-D4": 8.32, "B2GP-PLYP-D3(BJ)": 8.25}, {"member": "MnH(CO)3", "note": "The methods disagree on the spin of MnH(CO)3: the singlet is lower in B2GP-PLYP-D3(BJ), by up to 0.39 eV. The relaxed MnH(CO)3 is taken as the triplet in every method. In the reference determinant of CCSD(T), MnH(CO)3 is a mixture of spins (⟨S²⟩ is 2.23, against 2.00 for a pure triplet), which makes CCSD(T) and B2GP-PLYP-D3(BJ) less sure.", "ωB97M-V": 7.4, "PBE0-D3(BJ)": 7.61, "r²SCAN-D4": 7.99, "B2GP-PLYP-D3(BJ)": 7.55, "CCSD(T)": 7.48}, {"member": "FeH(CO)3", "ωB97M-V": 7.92, "PBE0-D3(BJ)": 8.07, "r²SCAN-D4": 8.53, "B2GP-PLYP-D3(BJ)": 8.56, "CCSD(T)": 8.14}, {"member": "RuH(CO)3", "ωB97M-V": 8.87, "PBE0-D3(BJ)": 9.03, "r²SCAN-D4": 9.21, "B2GP-PLYP-D3(BJ)": 9.12, "CCSD(T)": 8.92}, {"member": "CoH(CO)3", "note": "ωB97M-V is 0.47 eV from CCSD(T) for this value, so the main value is unsure. CCSD(T) is unsure, since its triples move it by 0.69 eV for this value. Its own record has more doubts.", "ωB97M-V": 7.49, "PBE0-D3(BJ)": 7.63, "r²SCAN-D4": 7.98, "B2GP-PLYP-D3(BJ)": 8.61, "CCSD(T)": 7.96}, {"member": "RhH(CO)3", "ωB97M-V": 8.47, "PBE0-D3(BJ)": 8.56, "r²SCAN-D4": 8.69, "B2GP-PLYP-D3(BJ)": 8.78, "CCSD(T)": 8.6}, {"member": "IrH(CO)3", "ωB97M-V": 8.52, "PBE0-D3(BJ)": 8.67, "r²SCAN-D4": 8.77, "B2GP-PLYP-D3(BJ)": 8.84, "CCSD(T)": 8.72}]}, {"quantity": "the adiabatic ionisation energy, in eV", "methods_and_checks": ["Single points in PySCF, in a triple-zeta basis with diffuse functions (quadruple zeta for CCSD(T)), on ωB97X-D3(BJ) structures, with a shared spin–orbit shift and, unless the value is vertical, zero-point energy. A member may never have been made. Each ion has the lowest form that any start reached. Other isomers weren't searched for, and may lie lower. The check that follows covers only the members that are marked as within it. On 23 measured adiabatic ionisation energies of transition metals' compounds (small oxides, carbonyls, Cp compounds and three monofluorides), ωB97M-V is off by a mean of 0.22 eV (2.9%), which passes the limit of 5% that was set beforehand, as do its trends."], "members": [{"member": "MoH(CO)3", "ωB97M-V": 7.09, "PBE0-D3(BJ)": 7.23, "r²SCAN-D4": 7.38, "B2GP-PLYP-D3(BJ)": 7.24, "CCSD(T)": 7.15}, {"member": "MnH(CO)3", "note": "The methods disagree on the spin of MnH(CO)3: the singlet is lower in B2GP-PLYP-D3(BJ), by up to 0.39 eV. The relaxed MnH(CO)3 is taken as the triplet in every method. The methods disagree on the spin of MnH(CO)3⁺: the quartet is lower in PBE0-D3(BJ) and r²SCAN-D4, by up to 0.36 eV. The relaxed MnH(CO)3⁺ is taken as the sextet in every method. Its own record has more doubts.", "ωB97M-V": 6.72, "PBE0-D3(BJ)": 7.27, "B2GP-PLYP-D3(BJ)": 7.03, "CCSD(T)": 6.83}, {"member": "FeH(CO)3", "note": "ωB97M-V is 0.42 eV from CCSD(T) for this value, so the main value is unsure. CCSD(T) is unsure, since its triples move it by 0.75 eV for this value.", "ωB97M-V": 7.45, "PBE0-D3(BJ)": 7.76, "r²SCAN-D4": 8.35, "B2GP-PLYP-D3(BJ)": 8.37, "CCSD(T)": 7.87}, {"member": "RuH(CO)3", "ωB97M-V": 7.2, "PBE0-D3(BJ)": 7.35, "r²SCAN-D4": 7.43, "B2GP-PLYP-D3(BJ)": 7.29, "CCSD(T)": 7.17}, {"member": "CoH(CO)3", "note": "ωB97M-V is 0.64 eV from CCSD(T) for this value, so the main value is unsure. CCSD(T) is unsure, since its triples move it by 0.87 eV for this value. Its own record has more doubts.", "ωB97M-V": 7.19, "PBE0-D3(BJ)": 7.47, "r²SCAN-D4": 7.96, "B2GP-PLYP-D3(BJ)": 8.6, "CCSD(T)": 7.82}, {"member": "RhH(CO)3", "ωB97M-V": 8.19, "PBE0-D3(BJ)": 8.42, "r²SCAN-D4": 8.63, "B2GP-PLYP-D3(BJ)": 8.63, "CCSD(T)": 8.42}, {"member": "IrH(CO)3", "ωB97M-V": 8.34, "PBE0-D3(BJ)": 8.6, "r²SCAN-D4": 8.77, "B2GP-PLYP-D3(BJ)": 8.76, "CCSD(T)": 8.59}]}, {"quantity": "the adiabatic electron affinity, in eV", "methods_and_checks": ["Single points in PySCF, in a triple-zeta basis with diffuse functions (quadruple zeta for CCSD(T)), on ωB97X-D3(BJ) structures, with a shared spin–orbit shift and, unless the value is vertical, zero-point energy. A member may never have been made. Each ion has the lowest form that any start reached. Other isomers weren't searched for, and may lie lower. The check that follows covers only the members that are marked as within it. On 36 measured adiabatic electron affinities of transition metals' compounds (mostly oxides and carbonyls, with only two halides), ωB97M-V is off by a mean of 0.20 eV (9.8%), which passes the limit of 12% that was set beforehand, as do its trends."], "members": [{"member": "MoH(CO)3", "note": "ωB97M-V is 0.38 eV from CCSD(T) for this value, so the main value is unsure.", "ωB97M-V": 2.77, "PBE0-D3(BJ)": 2.95, "r²SCAN-D4": 3.01, "B2GP-PLYP-D3(BJ)": 3.22, "CCSD(T)": 3.15}, {"member": "MnH(CO)3", "note": "The methods disagree on the spin of MnH(CO)3: the singlet is lower in B2GP-PLYP-D3(BJ), by up to 0.39 eV. The relaxed MnH(CO)3 is taken as the triplet in every method. In the reference determinant of CCSD(T), MnH(CO)3 is a mixture of spins (⟨S²⟩ is 2.23, against 2.00 for a pure triplet), which makes CCSD(T) and B2GP-PLYP-D3(BJ) less sure. Its own record has more doubts.", "ωB97M-V": 1.46, "PBE0-D3(BJ)": 1.68, "r²SCAN-D4": 2.0, "B2GP-PLYP-D3(BJ)": 1.29, "CCSD(T)": 1.7}, {"member": "FeH(CO)3", "note": "The methods disagree on the spin of FeH(CO)3⁻: the singlet is lower in B2GP-PLYP-D3(BJ), by up to 0.49 eV. The relaxed FeH(CO)3⁻ is taken as the triplet in every method. The double hybrid lies 0.78 eV outside the other functionals' range for this value. Either side may be wrong, as where one determinant describes a species badly. Its own record has more doubts.", "ωB97M-V": 1.53, "PBE0-D3(BJ)": 1.7, "r²SCAN-D4": 1.93, "B2GP-PLYP-D3(BJ)": 0.75, "CCSD(T)": 1.74}, {"member": "RuH(CO)3", "note": "ωB97M-V is 0.41 eV from CCSD(T) for this value, so the main value is unsure.", "ωB97M-V": 1.95, "PBE0-D3(BJ)": 2.2, "r²SCAN-D4": 2.41, "B2GP-PLYP-D3(BJ)": 2.67, "CCSD(T)": 2.36}, {"member": "CoH(CO)3", "note": "The double hybrid lies 0.87 eV outside the other functionals' range for this value. Either side may be wrong, as where one determinant describes a species badly. In the reference determinant of CCSD(T), CoH(CO)3⁻ is a mixture of spins (⟨S²⟩ is 1.02, against 0.75 for a pure doublet), which makes CCSD(T) and B2GP-PLYP-D3(BJ) less sure.", "ωB97M-V": 1.56, "PBE0-D3(BJ)": 1.76, "r²SCAN-D4": 2.13, "B2GP-PLYP-D3(BJ)": 0.69, "CCSD(T)": 1.66}, {"member": "RhH(CO)3", "ωB97M-V": 1.0, "PBE0-D3(BJ)": 1.25, "r²SCAN-D4": 1.54, "B2GP-PLYP-D3(BJ)": 1.38, "CCSD(T)": 1.15}, {"member": "IrH(CO)3", "ωB97M-V": 1.31, "PBE0-D3(BJ)": 1.51, "r²SCAN-D4": 1.63, "B2GP-PLYP-D3(BJ)": 1.37, "CCSD(T)": 1.33}], "agreement": {"margin": 0.05, "all methods": {"on_each_member's_sign": {"agree": 7, "disagree": 0}, "on_each_pair's_order": {"agree": 11, "disagree": 9, "too_close_to_tell": 1}}, "PBE0-D3(BJ) against ωB97M-V": {"on_each_member's_sign": {"agree": 7, "disagree": 0}, "on_each_pair's_order": {"agree": 19, "disagree": 0, "too_close_to_tell": 2}, "mean_difference": 0.21, "mean_absolute_difference_as_percent_of_the_mean_size": 12.7, "mean_absolute_difference_in_changes_between_members_as_percent_of_their_mean_size": 6.0}, "r²SCAN-D4 against ωB97M-V": {"on_each_member's_sign": {"agree": 7, "disagree": 0}, "on_each_pair's_order": {"agree": 19, "disagree": 1, "too_close_to_tell": 1}, "mean_difference": 0.439, "mean_absolute_difference_as_percent_of_the_mean_size": 26.5, "mean_absolute_difference_in_changes_between_members_as_percent_of_their_mean_size": 23.5}, "B2GP-PLYP-D3(BJ) against ωB97M-V": {"on_each_member's_sign": {"agree": 7, "disagree": 0}, "on_each_pair's_order": {"agree": 11, "disagree": 8, "too_close_to_tell": 2}, "mean_difference": -0.03, "mean_absolute_difference_as_percent_of_the_mean_size": 29.6, "mean_absolute_difference_in_changes_between_members_as_percent_of_their_mean_size": 116.3}, "CCSD(T) against ωB97M-V": {"on_each_member's_sign": {"agree": 7, "disagree": 0}, "on_each_pair's_order": {"agree": 18, "disagree": 0, "too_close_to_tell": 3}, "mean_difference": 0.216, "mean_absolute_difference_as_percent_of_the_mean_size": 13.0, "mean_absolute_difference_in_changes_between_members_as_percent_of_their_mean_size": 27.2}}}, {"quantity": "the peak of the total cross section for ionisation by electrons, in Å²", "methods_and_checks": ["The binary-encounter-Bethe (BEB) model, on PySCF's Hartree–Fock orbitals with its threshold moved to DFT's ionisation energy, or on G₀W₀'s levels from ωB97X-D3(BJ). Both have core potentials beyond Ne. On 1 measured peak cross section of a transition metal's compound, BEB on Hartree–Fock's levels is off by 0.30 Å² (2.0%), but that is too few to judge."], "members": [{"member": "MoH(CO)3", "BEB on Hartree–Fock's levels": 13.2, "BEB on G₀W₀'s levels": 15.5}, {"member": "MnH(CO)3", "note": "The methods disagree on the spin of MnH(CO)3: the singlet is lower in B2GP-PLYP-D3(BJ), by up to 0.39 eV. The relaxed MnH(CO)3 is taken as the triplet in every method. In the reference determinant of CCSD(T), MnH(CO)3 is a mixture of spins (⟨S²⟩ is 2.23, against 2.00 for a pure triplet), which makes CCSD(T) and B2GP-PLYP-D3(BJ) less sure.", "BEB on Hartree–Fock's levels": 11.4, "BEB on G₀W₀'s levels": 13.8}, {"member": "FeH(CO)3", "BEB on Hartree–Fock's levels": 11.2, "BEB on G₀W₀'s levels": 13.7}, {"member": "RuH(CO)3", "BEB on Hartree–Fock's levels": 13.0, "BEB on G₀W₀'s levels": 15.5}, {"member": "CoH(CO)3", "BEB on Hartree–Fock's levels": 11.2, "BEB on G₀W₀'s levels": 13.6}, {"member": "RhH(CO)3", "BEB on Hartree–Fock's levels": 13.2, "BEB on G₀W₀'s levels": 15.6}, {"member": "IrH(CO)3", "BEB on Hartree–Fock's levels": 13.6, "BEB on G₀W₀'s levels": 16.0}], "agreement": {"BEB on G₀W₀'s levels against BEB on Hartree–Fock's levels": {"on_each_member's_sign": {"agree": 7, "disagree": 0}, "on_each_pair's_order": {"agree": 18, "disagree": 0, "too_close_to_tell": 3}, "mean_difference": 2.41, "mean_absolute_difference_as_percent_of_the_mean_size": 19.5, "mean_absolute_difference_in_changes_between_members_as_percent_of_their_mean_size": 6.2}}}, {"quantity": "the mean static electronic polarisability, in Å³", "methods_and_checks": ["ωB97M-V without its VV10 term, in PySCF, with all electrons in x2c-TZVPPall and diffuse functions. The polarisability is the electronic part alone, from the dipole in small static fields. The check that follows covers only the members that are marked as within it. On 16 measured polarisabilities (of hydrides, halides, three metallocenes and OsO4), ωB97M-V is off by a mean of 0.31 Å³ (3.6%), which passes the limit of 6% that was set beforehand, as do its trends."], "members": [{"member": "MoH(CO)3", "ωB97M-V": 14.0}, {"member": "MnH(CO)3", "note": "The methods disagree on the spin of MnH(CO)3: the singlet is lower in B2GP-PLYP-D3(BJ), by up to 0.39 eV. The relaxed MnH(CO)3 is taken as the triplet in every method. In the reference determinant of CCSD(T), MnH(CO)3 is a mixture of spins (⟨S²⟩ is 2.23, against 2.00 for a pure triplet), which makes CCSD(T) and B2GP-PLYP-D3(BJ) less sure.", "ωB97M-V": 12.5}, {"member": "FeH(CO)3", "ωB97M-V": 11.6}, {"member": "RuH(CO)3", "ωB97M-V": 12.6}, {"member": "CoH(CO)3", "ωB97M-V": 11.4}, {"member": "RhH(CO)3", "ωB97M-V": 12.2}, {"member": "IrH(CO)3", "ωB97M-V": 12.8}]}]}